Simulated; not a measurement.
{"formula": "Pd6Cu2Sn", "space_group": "C2/m", "property": "Bader charges", "method": {"name": "r²SCAN, with Bader's analysis of the density", "program": "our DFT code", "known_error": "In our tests on over 100 crystals, our DFT code's and VASP's mean charges of an element differed by 0.01 e in the median, and by about 0.3 e at most, in perchlorates, where our DFT code's match a calculation with all the electrons."}, "notes": ["Sites are numbered by element in the order of the structure's list, and are given only where an element's atoms differ by 0.05 e or more.", "A Bader charge is not an oxidation state: in a salt it's usually smaller, and in an alloy it also counts how the atoms share the space.", "Our own script averages the atoms' charges, and gives any maximum of the density on a bond between two like atoms of a non-metal or metalloid to those atoms.", "Electrons between the atoms, as in an electride, count as an atom's unless the density has a maximum there.", "The values leave out spin–orbit coupling."], "structure": {"cell": {"a": 8.433, "b": 4.019, "c": 8.107, "beta": 105.09}, "sites": [["Pd", "4i", 0.0051, 0, 0.3287], ["Pd", "4i", 0.3352, 0, 0.447], ["Pd", "4i", 0.339, 0, 0.1089], ["Cu", "4i", 0.3202, 0, 0.7635], ["Sn", "2a", 0, 0, 0]], "relaxed_in": "r²SCAN", "starting_structure": "a calculated one from the Alexandria database"}, "values": {"mean_charges_e": {"Pd": -0.22, "Cu": 0.24, "Sn": 0.84}, "charges_of_unlike_sites_e": {"Pd1": -0.21, "Pd2": -0.12, "Pd3": -0.34}, "mean_basin_volumes_Å3": {"Pd": 15.7, "Cu": 11.5, "Sn": 15.2}}, "ground_state": {"method": "r²SCAN", "program": "our DFT code", "energy_above_hull_meV_per_atom": 36, "magnetic_order": "none"}, "run_times": {"this_property": ["Our DFT code, r²SCAN single point with Bader charges (9 atoms, 675 k-points): 19 s on 16 vCPUs (AMD EPYC)."]}}